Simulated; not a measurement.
{"formula": "Fe2OF3", "space_group": "Amm2", "property": "magnetic ground state among collinear orders", "method": {"name": "r²SCAN+U (U = 2.5 eV on Fe)", "program": "dft", "known_error": "On oxides and halides with a U in our tests, it told rightly whether a magnet has a net moment or is an antiferromagnet in 158 of 184, missed measured ordered moments by 0.3 μB on average, and gave an order to 10 of 11 that really have none. Its competing phases and elements may have used any of our builds. Put on one zero, their energies agreed within 0.13 meV per atom in nine of ten, but about one magnetic run in fifty ended in another state."}, "notes": ["The moments are spins alone, and a site's is that within a sphere whose radius is about 0.4 of its atom's shortest bond.", "A label such as Fe1 counts that element's sites, in the structure's order.", "In our tests on five chlorides and bromides, the gap in r²SCAN with a U was up to 1.5 eV too narrow. We have tested no fluoride, whose gap may be several eV too narrow."], "caution": "Some of these results are doubtful; see the notes after them.", "values": {"magnetic_order": "ferrimagnetic", "kind_of_order_is_decided_in_this_method": true, "net_moment_μB_per_formula_unit": 1.0, "magnetisation_T": 0.17, "site_moments_μB": {"Fe1": -3.32, "Fe2": 3.93, "O": 0.27, "F1": 0.05}, "list_of_orders": [{"order": "the ground state's order (spins opposed in none of the Fe1–Fe1 pairs at 3.11 Å, all of the Fe1–Fe2 pairs at 3.44 Å, all at 3.77 Å, all at 3.89 Å and none of the Fe1–Fe1 pairs at 4.76 Å)", "energy_meV_per_magnetic_atom": -101}, {"order": "spins opposed in all of the Fe1–Fe1 pairs at 3.11 Å, half of the Fe1–Fe2 pairs at 3.44 Å, half at 3.77 Å, half at 3.89 Å and none of the Fe1–Fe1 pairs at 4.76 Å", "energy_meV_per_magnetic_atom": -99}, {"order": "spins opposed in all of the Fe1–Fe1 pairs at 3.11 Å, half of the Fe1–Fe2 pairs at 3.44 Å, half at 3.77 Å, half at 3.89 Å and 1/4 of the Fe1–Fe1 pairs at 4.76 Å", "energy_meV_per_magnetic_atom": -99}, {"order": "parallel spins", "energy_meV_per_magnetic_atom": 0}]}, "structure": {"cell": {"a": 3.099, "b": 6.841, "c": 6.569}, "sites": [["Fe", "2a", 0, 0, 0], ["Fe", "2b", 0.5, 0, 0.4593], ["O", "2a", 0, 0, 0.2927], ["F", "2a", 0, 0, 0.6868], ["F", "4e", 0.5, 0.2115, 0.9887]], "relaxed_in": "r²SCAN+U (U = 2.5 eV on Fe)", "starting_structure": "a calculated one from the Open Quantum Materials Database"}, "ground_state": {"method": "r²SCAN+U", "program": "dft", "energy_above_hull_meV_per_atom": 29}, "notes_on_the_results": {"notes": ["By their coarse meshes of k-points, the list's energies can be several meV off.", "The crystal's relaxation began in space group Pm with 6 atoms in the primitive cell, and ended within 0.03 Å of the higher symmetry of space group Amm2.", "Spins are parallel out to 3.10 Å, and opposed in all of the Fe1–Fe2 pairs at 3.39 Å and in all at 3.76 Å.", "This is the lowest state found from 16 collinear starts. The list's distances and energies, per Fe, are from rougher runs with fewer k-points, on the structure relaxed from parallel spins. With the two compared states relaxed and with the full k-points, this state lies 109 meV per Fe below parallel spins. In rougher runs, whose k-points may differ, another magnetic order lies only 2.7 meV per Fe above the one that is given, and has a gap in r²SCAN+U that is about 0.5 eV wider. The list leaves out further states, from −99 up.", "The electrons with a U may settle in several states, and this is the lowest that a search found in this cell."]}}